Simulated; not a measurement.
{"formula": "Ca3Mg2Ni7", "space_group": "R-3m", "property": "relaxed structure and formation energy", "method": {"name": "r²SCAN", "program": "dft", "known_error": "On alloys and other crystals with few anions or none in our tests, it missed measured formation enthalpies by 0.05 eV per atom and volumes by 1.5% on average. Its competing phases and elements may have used any of our builds. Put on one zero, their energies agreed within 0.13 meV per atom in nine of ten, but about one magnetic run in fifty ended in another state."}, "notes": ["A learned potential took the relaxation's first steps, and DFT finished it. No distortion of lower symmetry was looked for, except any that an order of spins or orbitals brings, so the crystal may be unstable against one.", "The hull is built from a list of measured and predicted phases of these elements, in the same method. Most of those were relaxed by a learned potential and then loosely by DFT, which in a few left the potential's cell as it was.", "In our tests the cohesive energies of 22 transition metals missed by 0.4 eV per atom on average, and a compound carries its elements' errors in proportion.", "The states at the Fermi level are averaged over about 0.1 eV.", "A label such as Ca1 counts that element's sites, in the structure's order.", "The formation energy is relative to fcc Ca, hcp Mg and ferromagnetic fcc Ni.", "Our list of phases has no other structure of this formula, so none was compared."], "values": {"formation_energy_eV_per_atom": -0.073, "energy_above_hull_meV_per_atom": 68, "cohesive_energy_eV_per_atom": 3.59, "band_gap_eV": 0.0, "states_at_fermi_level_per_eV_per_atom": 0.72, "unenhanced_sommerfeld_coefficient_mJ_per_K2_per_mol_of_atoms": 1.7, "density_g_per_cm3": 5.12, "volume_Å3_per_atom": 15.66, "magnetic_order": "none", "dimensions_of_bonding": 3, "is_polar": false, "nearest_neighbours_Å": {"Ni–Ni": 2.45, "Mg–Ni": 2.56, "Ca–Ni": 2.9, "Ca–Mg": 3.0}, "neighbours": {"Ca1": "6 Mg at 3.00 Å, 12 Ni at 3.33 Å and 2 Ca at 3.36 Å", "Ca2": "12 Ni (6 at 2.90, 3 at 3.01 and 3 at 3.07 Å) and 4 Ca (3 at 3.28 and 1 at 3.36 Å)", "Mg": "6 Ni (3 at 2.56 and 3 at 2.57 Å), 3 Ca at 3.00 Å and 3 Mg at 3.00 Å", "Ni1": "6 Ni at 2.45 Å and 6 Ca at 3.07 Å [icosahedron]", "Ni2": "5 Ni (1 at 2.45, 2 at 2.57 and 2 at 2.62 Å), 2 Mg at 2.56 and 2.57 Å and 5 Ca (2 at 2.90, 1 at 3.01 and 2 at 3.33 Å) [icosahedron]"}, "lowest_mixture_of_other_formulas": [{"formula": "CaNi", "space_group": "R-3m", "share_of_atoms": 0.5, "formation_energy_eV_per_atom": -0.114, "structure_is_from": "Alexandria"}, {"formula": "MgNi2", "space_group": "P6_3/mmc", "share_of_atoms": 0.5, "formation_energy_eV_per_atom": -0.167, "structure_is_from": "the Materials Project"}], "energy_above_that_mixture_meV_per_atom": 68}, "structure": {"cell": {"a": 5.194, "c": 24.132}, "sites": [["Ca", "3a", 0, 0, 0], ["Ca", "6c", 0, 0, 0.1394], ["Mg", "6c", 0, 0, 0.3332], ["Ni", "3b", 0, 0, 0.5], ["Ni", "18h", 0.1652, 0.8348, 0.4195]], "relaxed_in": "r²SCAN", "before_relaxation": {"source": "a calculated one from the Alexandria database", "space_group": "R-3m", "cell": {"a": 5.242, "c": 24.415}, "sites": [["Ca", "3a", 0, 0, 0], ["Ca", "6c", 0, 0, 0.1396], ["Mg", "6c", 0, 0, 0.3333], ["Ni", "3b", 0, 0, 0.5], ["Ni", "18h", 0.1659, 0.8341, 0.4192]]}}, "notes_on_the_results": {"notes": ["The relaxed crystal is itself among the listed phases, one from Alexandria.", "No lower state came from starting with parallel or opposed spins."]}, "run_times": {"relaxation_and_ground_state": ["The learned potential PET-OMat, first guess at the structure, which DFT may not use (12 atoms): 7 s on 4 vCPUs (Intel Xeon).", "r²SCAN single point, 7 runs (12 atoms): from 11 s (196 k-points, light settings) to 35 s (196 k-points, spin-polarised, light settings) on 4 vCPUs (Intel Xeon), summing to 2.6 min.", "r²SCAN single point, 3 runs (24 atoms, spin-polarised, light settings): from 15 s (98 k-points) to 37 s (100 k-points) on 16 vCPUs, summing to 83 s.", "r²SCAN relaxation, 2 runs (12 atoms): 7 s (196 k-points, 5 steps) and 12 s (500 k-points, 4 steps) on 16 vCPUs (AMD EPYC).", "r²SCAN single point with band energies (12 atoms, 256 k-points, bands at 150 k-points): 10 s on 16 vCPUs (AMD EPYC).", "Together these used 41 vCPU-minutes."]}}